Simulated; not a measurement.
{"formula": "Zr3CuO", "space_group": "Cmcm", "property": "dilute substitutional solute", "of": {"solute": "Co"}, "method": {"name": "r²SCAN supercell, relaxed in a fixed cell and corrected for its strain", "program": "our DFT code", "known_error": "In pure non-magnetic metals, plain r²SCAN missed 22 measured heats of solution by 0.13 eV on average and up to 0.5, 32 changes of volume by 0.6 Å³ and up to 3.8, with transition metals' the worst, and 18 bindings with a vacancy by 0.07 eV and up to 0.2, and all three heats at saturation were 0.3 to 0.7 eV too high; no compound was checked."}, "notes": ["One atom of Co took the place of one of Cu or O or Zr in a supercell of 60 atoms that repeats every 10.1 Å, and the atoms were relaxed in the fixed cell. Each of four unlike sites was calculated.", "An element's sites are numbered in the order in which the structure lists them.", "The remaining notes are on the crystal's structure and ground state.", "r²SCAN binds monovalent Cu in oxides too weakly against divalent Cu and the metal, by about 0.1 eV for each Cu atom in our test against measurement. So it makes Cu₂O unstable against CuO and Cu, though the real one is stable."], "caution": "Some of these results are doubtful; see the notes after them.", "structure": {"cell": {"a": 3.366, "b": 11.081, "c": 8.811}, "sites": [["Zr", "4c", 0, 0.059, 0.25], ["Zr", "8f", 0, 0.3686, 0.054], ["Cu", "4c", 0, 0.751, 0.25], ["O", "4a", 0, 0, 0]], "relaxed_in": "r²SCAN", "starting_structure": "a calculated one from the Alexandria database"}, "values": {"replaces": "Cu", "heat_of_solution_from_its_element_eV": -0.58, "chemical_potential_of_the_replaced_atom_for_that_heat_from_its_element_eV": -0.34, "heat_of_solution_at_saturation_eV": -0.07, "change_of_volume_Å3_per_solute_atom": -2.8}, "ground_state": {"method": "r²SCAN", "program": "our DFT code", "energy_above_hull_meV_per_atom": 8, "magnetic_order": "none"}, "repeats": [{"of": "a solute", "report": ["Co as a solute, by VASP in r²SCAN, with the atoms where our DFT code left them, and our DFT code's values in brackets: its heat of solution is −0.58 eV (−0.58), its heat at saturation is −0.07 eV (−0.07) and it changes the volume by −2.7 Å³ (−2.8).", "Only the sites that gave those values were repeated. The repeat keeps the first calculation's atoms and supercell, so it doesn't show whether a lower form was missed, or test the supercell's size. It takes the first calculation's corrections for finer k-points and for the cell's swelling, its bulk modulus, and its chemical potentials as counted from the elements."], "run_times": {"this_calculation": ["Our DFT code, r²SCAN single point (10 atoms, 96 k-points): 7 s on 4 vCPUs (Intel Xeon 6975P-C)."]}}], "notes_on_the_results": {"notes": ["Its heat of solution on Cu is −0.58 eV, counted from ferromagnetic fcc Co (space group Fm-3m, lower in r²SCAN than its usual form), so dissolving it gives off heat. That is for the growth of the host that favours the solute most, with a chemical potential, counted from the element at 0 K, of −0.34 eV for Cu, in equilibrium with solid Zr₂O from OQMD, solid Zr₄Cu₂O (structure by analogy) and solid Zr₃O from the Materials Project. The heat would be 1.19 eV on O, 1.70 eV on Zr2 and 1.86 eV on Zr1, in the growth that favours each. So those differences needn't be site preferences. The Co prefers the site of Cu to that of O by 1.77 eV where the host is grown poorest in Cu or O, and the site of Cu to that of O by 1.79 eV where it is poorest in Zr. At saturation the heat on Cu is −0.07 eV, with chemical potentials, counted from the elements at 0 K, of −0.49 eV for Co and −0.32 eV for Cu, in equilibrium with solid Zr₂O from OQMD, solid Zr₄Cu₂O (structure by analogy) and solid ZrCo from the Materials Project. That heat depends on how stable solid Zr₂O and solid Zr₄Cu₂O really are, for which only a predicted structure was used. With little or no cost even then, it may dissolve far beyond the dilute limit, or form a compound that isn't listed. r²SCAN puts the magnetic metal Co too low in energy beside many of its compounds, so a heat that is counted from it may be some tenths of an eV too high, above all where the solute loses its moment.", "With the Co on Cu, relaxing moves the nearest atoms: 8 Zr by between 0.12 Å inwards and 0.01 Å outwards. The Co ends 0.08 Å off the site, and as nearest neighbours has 8 Zr at 2.63 to 3.04 Å. By the cell's stress and the host's bulk modulus, each atom of Co would shrink the crystal by 2.8 Å³, or 17% of a mean atom's volume. The Co has next to no moment.", "On O the Co would change the volume by +13.2 Å³, has next to no moment, and has 6 Zr at 2.42 to 2.46 Å. On Zr2 it would change the volume by −5.9 Å³, ends 0.62 Å off the site, has a moment of 1.75 μB, and has 3 Cu at 2.52 to 2.64 Å, 2 Zr at 2.68 Å and 2 O at 2.80 Å. On Zr1 it would change the volume by −5.8 Å³, has a moment of 1.96 μB, and has 2 O at 2.41 Å and 2 Cu at 2.66 Å.", "No site between the atoms was calculated. Each cell was relaxed again after the Co had been pushed 0.3 Å off its place, so that no symmetry could hold it. That lowered the cell's energy by 0.05 eV for the lone Co on Zr1, and the results above are for that form. A lower form may still have been missed. Zero-point motion and the entropy of vibrations are left out."]}, "run_times": {"this_property": ["Our DFT code, r²SCAN single point (10 atoms, 864 k-points): 52 s on 4 vCPUs (Intel Xeon Platinum 8259CL).", "Our DFT code, r²SCAN single point, 12 runs: from 13 s (10 atoms, 864 k-points) to 19 min (60 atoms, 144 k-points, spin-polarised) on 16 vCPUs, summing to 51 min.", "Our DFT code, r²SCAN relaxation in a fixed cell, 19 runs (60 atoms, 16 k-points): from 30 s (5 steps) to 21 min (spin-polarised, 12 steps) on 16 vCPUs, summing to 55 min.", "Its runs, timed or not, include those on the perfect crystal, but not any shared ones behind its elements' energies and its competing phases."]}}